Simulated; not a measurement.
{"formula": "TlAgFeBr4", "space_group": "I-4", "property": "magnetic ground state among collinear orders", "method": {"name": "r²SCAN+U+rVV10 (U = 2.5 eV on Fe)", "program": "dft", "known_error": "On oxides and halides with a U in our tests, it told rightly whether a magnet has a net moment or is an antiferromagnet in 158 of 184, missed measured ordered moments by 0.3 μB on average, and gave an order to 10 of 11 that really have none. Its competing phases and elements may have used any of our builds. Put on one zero, their energies agreed within 0.13 meV per atom in nine of ten, but about one magnetic run in fifty ended in another state."}, "notes": ["The moments are spins alone, and a site's is that within a sphere whose radius is about 0.4 of its atom's shortest bond.", "The values with spin–orbit coupling rest on a further run, with no atom moved and the spins started along c. All the others leave it out.", "In our tests on five chlorides and bromides, the gap in r²SCAN with a U was up to 1.5 eV too narrow."], "caution": "Some of these results are doubtful; see the notes after them.", "structure": {"cell": {"a": 7.531, "c": 8.103}, "sites": [["Tl", "2a", 0, 0, 0], ["Ag", "2b", 0, 0, 0.5], ["Fe", "2c", 0, 0.5, 0.25], ["Br", "8g", 0.1903, 0.2514, 0.3483]], "relaxed_in": "r²SCAN+U+rVV10 (U = 2.5 eV on Fe)", "starting_structure": "a calculated one from the Alexandria database"}, "values": {"magnetic_order": "ferromagnetic", "kind_of_order_is_decided_in_this_method": false, "net_moment_μB_per_formula_unit": 4.0, "magnetisation_T": 0.2, "site_moments_μB": {"Fe": 3.59}, "with_spin_orbit": {"sizes_of_spin_moments_μB": {"Fe": 3.59}, "net_spin_moment_μB_per_formula_unit": 4.0}, "without_it_on_the_same_k_points": {"sizes_of_spin_moments_μB": {"Fe": 3.59}, "net_spin_moment_μB_per_formula_unit": 4.0}, "list_of_orders": [{"order": "spins opposed in half of the Fe–Fe pairs at 6.69 Å", "energy_meV_per_magnetic_atom": -0.1}, {"order": "spins opposed in all of the Fe–Fe pairs at 6.69 Å", "energy_meV_per_magnetic_atom": 0.0}, {"order": "parallel spins", "energy_meV_per_magnetic_atom": 0}, {"order": "no moments", "energy_meV_per_magnetic_atom": 4175}]}, "ground_state": {"method": "r²SCAN+U+rVV10", "program": "dft", "energy_above_hull_meV_per_atom": 122}, "notes_on_the_results": {"notes": ["By their coarse meshes of k-points, the list's energies can be several meV off.", "The lowest orders that were compared lie within 1 meV per magnetic atom of each other, so in this method the crystal would order only below about 10 K, if at all, unless other pairs of spins couple more strongly.", "The crystal's relaxation moved far from the starting structure.", "The magnetic order is undecided, since the lowest states are too close to rank with confidence. One of them has opposed spins and no net moment, and the values are for another.", "No state is clearly lower than this one, of those found from seven collinear starts. The list's distances and energies, per Fe, are from rougher runs with fewer k-points, on the structure relaxed from parallel spins. With the full k-points, and relaxed only where that promised a gain, the best other state lies 0.1 meV per Fe lower. That is so slight that parallel spins are shown by convention. The gap depends on the order: in r²SCAN+U+rVV10 and on the same k-points, another state, with opposed spins and no net moment, has a gap that is 0.10 eV wider. In the list, the state at +4175 is a metal.", "The electrons with a U may settle in several states, and this is the lowest that a search found in this cell."]}}